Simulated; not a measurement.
{"formula": "Zr4PdGa", "space_group": "I422", "property": "orbital make-up of the electronic states", "method": {"name": "r²SCAN, with Löwdin's projections of the states", "program": "our DFT code", "known_error": "In our tests on 61 crystals, our DFT code and VASP agreed within 0.05 eV on a centre and 1 point on a share nine times in ten, but another choice of orbitals often changes a share by 10 to 60% of itself, and typically moves a centre by 0.1 eV, or by 0.3 for an early metal's d and 0.7 for a metal's p."}, "notes": ["Our DFT code projects the states on free atoms' orbitals, made orthogonal by Löwdin's method, and our own script averages over energy, so counts and shares are approximate.", "A shell's centre is the mean energy of the middle 80% of its filled states, over all its element's atoms, and its marks are the means around their 10% and 90% points. Its count includes its share of the bonds, so a formally empty shell has one too.", "Energies are from the Fermi level, and states are counted down to −12 eV, or −17 for Zr 4d, Ga 4s and Ga 4p. A shell may have gaps between its marks, so its centre is a mean and needn't be a level. Weight in a distant band can pull a mark far out, and the centre too.", "Densities of states are of both spins, and are converged to about 5%, except beside narrow peaks and in dips. Those at the Fermi level are averaged over about 0.1 eV, so beside a steep edge they take in its tail.", "The rest of the states lies in shells that aren't named, such as most elements' outer s, or in no orbital, as between the atoms. Most metals' empty p shells aren't projected on, so their neighbours' counts and shares take in part of that weight."], "structure": {"cell": {"a": 6.762, "c": 5.306}, "sites": [["Zr", "8j", 0.1556, 0.6556, 0.25], ["Pd", "2a", 0, 0, 0], ["Ga", "2b", 0, 0, 0.5]], "relaxed_in": "r²SCAN", "starting_structure": "a calculated one from the Alexandria database"}, "values": {"filled_shells": {"Zr 4d": {"electrons_per_atom": 3.0, "centre_eV": -1.38, "lower_mark_eV": -4.0, "upper_mark_eV": -0.3}, "Pd 4d": {"electrons_per_atom": 9.1, "centre_eV": -4.12, "lower_mark_eV": -4.6, "upper_mark_eV": -2.7}, "Ga 4s": {"electrons_per_atom": 1.2, "centre_eV": -6.76, "lower_mark_eV": -7.8, "upper_mark_eV": -2.4}, "Ga 4p": {"electrons_per_atom": 2.6, "centre_eV": -2.32, "lower_mark_eV": -4.5, "upper_mark_eV": -0.6}}, "states_at_the_fermi_level_per_eV_per_atom": 1.01, "mean_states_per_eV_per_atom_in_ranges_from_the_fermi_level": {"−1.5 to 0 eV": 1.17, "−0.3 to 0 eV": 0.78, "0 to 0.3 eV": 1.14, "0 to 1.5 eV": 0.85}, "shares_at_the_fermi_level_percent": {"Zr 4d": 79, "Ga 4p": 5, "Pd 4d": 4, "the rest": 11}, "states_at_the_fermi_level_per_eV_per_atom_of_its_element": {"Zr 4d": 1.2, "Pd 4d": 0.24, "Ga 4s": 0.028, "Ga 4p": 0.31}}, "ground_state": {"method": "r²SCAN", "program": "our DFT code", "energy_above_hull_meV_per_atom": 23, "magnetic_order": "none"}, "notes_on_the_results": {"notes": ["Within 1.5 eV of the Fermi level the density of states, per eV and atom and averaged over about 0.1 eV, is highest (1.74) at −0.85 eV. It stays above half of that from −1.33 to −0.28 eV. Within 1.5 eV of the Fermi level it is lowest (0.51) at the lower end of that range."]}, "run_times": {"this_property": ["Our DFT code, r²SCAN single point with density of states (6 atoms, 9×9×9 k-mesh, 16×16×16 k-mesh for the density of states): 22 s on 16 vCPUs (AMD EPYC)."]}}